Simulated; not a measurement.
{"series": "Ions by the loss of H from GeHₙI, in the gas", "what_changes": "the number of H ligands, n", "about": "These values are gathered from the members' own records, and the series may have further members that aren't given here. A pair of members is compared in the methods that have both. The methods disagree on it if two put it in opposite orders, each by more than any stated margin, and it's otherwise too close to tell if one is within that margin. Signs are counted likewise. A percentage is null where the mean size is within the margin. Agreement between methods doesn't show that they're right.", "quantities": [{"quantity": "the threshold at 0 K of dissociative attachment, with the electron on what is lost, in eV", "methods_and_checks": ["A threshold is the least energy that an electron has to bring for the parts at rest, with no barrier or resonance calculated, and a negative one means that the step gives out energy. Single points in PySCF, in a triple-zeta basis with diffuse functions (quadruple zeta for CCSD(T)), on ωB97X-D3(BJ) structures, with a shared spin–orbit shift and, unless the value is vertical, zero-point energy. A member may never have been made. Each ion has the lowest form that any start reached. Other isomers weren't searched for, and may lie lower. Thresholds of attachment aren't checked against measurements."], "members": [{"member": "e⁻ + GeHI → GeI + H⁻", "ωB97M-V": 1.97, "PBE0-D3(BJ)": 2.05, "r²SCAN-D4": 1.99, "B2GP-PLYP-D3(BJ)": 2.15, "CCSD(T)": 2.03}, {"member": "e⁻ + GeH2I → GeHI + H⁻", "ωB97M-V": 1.13, "PBE0-D3(BJ)": 1.36, "r²SCAN-D4": 1.38, "B2GP-PLYP-D3(BJ)": 1.38, "CCSD(T)": 1.23}, {"member": "e⁻ + GeH3I → GeH2I + H⁻", "ωB97M-V": 2.64, "PBE0-D3(BJ)": 2.71, "r²SCAN-D4": 2.62, "B2GP-PLYP-D3(BJ)": 2.86, "CCSD(T)": 2.75}], "agreement": {"margin": 0.05, "all methods": {"on_each_member's_sign": {"agree": 3, "disagree": 0}, "on_each_pair's_order": {"agree": 3, "disagree": 0}}, "PBE0-D3(BJ) against ωB97M-V": {"on_each_member's_sign": {"agree": 3, "disagree": 0}, "on_each_pair's_order": {"agree": 3, "disagree": 0}, "mean_difference": 0.127, "mean_absolute_difference_as_percent_of_the_mean_size": 6.6, "mean_absolute_difference_in_changes_between_members_as_percent_of_their_mean_size": 10.6}, "r²SCAN-D4 against ωB97M-V": {"on_each_member's_sign": {"agree": 3, "disagree": 0}, "on_each_pair's_order": {"agree": 3, "disagree": 0}, "mean_difference": 0.0833, "mean_absolute_difference_as_percent_of_the_mean_size": 5.1, "mean_absolute_difference_in_changes_between_members_as_percent_of_their_mean_size": 17.9}, "B2GP-PLYP-D3(BJ) against ωB97M-V": {"on_each_member's_sign": {"agree": 3, "disagree": 0}, "on_each_pair's_order": {"agree": 3, "disagree": 0}, "mean_difference": 0.217, "mean_absolute_difference_as_percent_of_the_mean_size": 11.3, "mean_absolute_difference_in_changes_between_members_as_percent_of_their_mean_size": 4.6}, "CCSD(T) against ωB97M-V": {"on_each_member's_sign": {"agree": 3, "disagree": 0}, "on_each_pair's_order": {"agree": 3, "disagree": 0}, "mean_difference": 0.09, "mean_absolute_difference_as_percent_of_the_mean_size": 4.7, "mean_absolute_difference_in_changes_between_members_as_percent_of_their_mean_size": 3.3}}}, {"quantity": "the threshold at 0 K of dissociative ionisation, in eV", "methods_and_checks": ["A threshold is the least energy that an electron has to bring for the parts at rest, with no barrier or resonance calculated, and a negative one means that the step gives out energy. Single points in PySCF, in a triple-zeta basis with diffuse functions (quadruple zeta for CCSD(T)), on ωB97X-D3(BJ) structures, with a shared spin–orbit shift and, unless the value is vertical, zero-point energy. A member may never have been made. Each ion has the lowest form that any start reached. Other isomers weren't searched for, and may lie lower. The check that follows covers only the members that are marked as within it. On 16 measured thresholds of dissociative ionisation (of halomethanes, three hydrides and three carbonyls), ωB97M-V is off by a mean of 0.25 eV (2.1%), which passes the limit of 3% that was set beforehand, as do its trends."], "members": [{"member": "e⁻ + GeHI → GeI⁺ + H + 2 e⁻", "ωB97M-V": 9.93, "PBE0-D3(BJ)": 9.89, "r²SCAN-D4": 9.96, "B2GP-PLYP-D3(BJ)": 9.8, "CCSD(T)": 9.93}, {"member": "e⁻ + GeH2I → GeHI⁺ + H + 2 e⁻", "ωB97M-V": 10.83, "PBE0-D3(BJ)": 10.77, "r²SCAN-D4": 10.85, "B2GP-PLYP-D3(BJ)": 10.73, "CCSD(T)": 10.88}, {"member": "e⁻ + GeH3I → GeH2I⁺ + H + 2 e⁻", "ωB97M-V": 11.09, "PBE0-D3(BJ)": 11.01, "r²SCAN-D4": 11.1, "B2GP-PLYP-D3(BJ)": 10.99, "CCSD(T)": 11.14}], "agreement": {"margin": 0.05, "all methods": {"on_each_member's_sign": {"agree": 3, "disagree": 0}, "on_each_pair's_order": {"agree": 3, "disagree": 0}}, "PBE0-D3(BJ) against ωB97M-V": {"on_each_member's_sign": {"agree": 3, "disagree": 0}, "on_each_pair's_order": {"agree": 3, "disagree": 0}, "mean_difference": -0.06, "mean_absolute_difference_as_percent_of_the_mean_size": 0.6, "mean_absolute_difference_in_changes_between_members_as_percent_of_their_mean_size": 3.4}, "r²SCAN-D4 against ωB97M-V": {"on_each_member's_sign": {"agree": 3, "disagree": 0}, "on_each_pair's_order": {"agree": 3, "disagree": 0}, "mean_difference": 0.02, "mean_absolute_difference_as_percent_of_the_mean_size": 0.2, "mean_absolute_difference_in_changes_between_members_as_percent_of_their_mean_size": 1.7}, "B2GP-PLYP-D3(BJ) against ωB97M-V": {"on_each_member's_sign": {"agree": 3, "disagree": 0}, "on_each_pair's_order": {"agree": 3, "disagree": 0}, "mean_difference": -0.11, "mean_absolute_difference_as_percent_of_the_mean_size": 1.0, "mean_absolute_difference_in_changes_between_members_as_percent_of_their_mean_size": 2.6}, "CCSD(T) against ωB97M-V": {"on_each_member's_sign": {"agree": 3, "disagree": 0}, "on_each_pair's_order": {"agree": 3, "disagree": 0}, "mean_difference": 0.0333, "mean_absolute_difference_as_percent_of_the_mean_size": 0.3, "mean_absolute_difference_in_changes_between_members_as_percent_of_their_mean_size": 4.3}}}, {"quantity": "the threshold at 0 K of dissociative attachment, with the electron on what remains, in eV", "methods_and_checks": ["A threshold is the least energy that an electron has to bring for the parts at rest, with no barrier or resonance calculated, and a negative one means that the step gives out energy. Single points in PySCF, in a triple-zeta basis with diffuse functions (quadruple zeta for CCSD(T)), on ωB97X-D3(BJ) structures, with a shared spin–orbit shift and, unless the value is vertical, zero-point energy. A member may never have been made. Each ion has the lowest form that any start reached. Other isomers weren't searched for, and may lie lower. Thresholds of attachment aren't checked against measurements."], "members": [{"member": "e⁻ + GeHI → GeI⁻ + H", "ωB97M-V": 1.27, "PBE0-D3(BJ)": 1.11, "r²SCAN-D4": 1.08, "B2GP-PLYP-D3(BJ)": 1.22, "CCSD(T)": 1.22}, {"member": "e⁻ + GeH2I → GeHI⁻ + H", "ωB97M-V": 0.37, "PBE0-D3(BJ)": 0.36, "r²SCAN-D4": 0.4, "B2GP-PLYP-D3(BJ)": 0.4, "CCSD(T)": 0.4}, {"member": "e⁻ + GeH3I → GeH2I⁻ + H", "ωB97M-V": 0.85, "PBE0-D3(BJ)": 0.85, "r²SCAN-D4": 0.86, "B2GP-PLYP-D3(BJ)": 0.92, "CCSD(T)": 0.94}], "agreement": {"margin": 0.05, "all methods": {"on_each_member's_sign": {"agree": 3, "disagree": 0}, "on_each_pair's_order": {"agree": 3, "disagree": 0}}, "PBE0-D3(BJ) against ωB97M-V": {"on_each_member's_sign": {"agree": 3, "disagree": 0}, "on_each_pair's_order": {"agree": 3, "disagree": 0}, "mean_difference": -0.0567, "mean_absolute_difference_as_percent_of_the_mean_size": 6.8, "mean_absolute_difference_in_changes_between_members_as_percent_of_their_mean_size": 17.8}, "r²SCAN-D4 against ωB97M-V": {"on_each_member's_sign": {"agree": 3, "disagree": 0}, "on_each_pair's_order": {"agree": 3, "disagree": 0}, "mean_difference": -0.05, "mean_absolute_difference_as_percent_of_the_mean_size": 9.2, "mean_absolute_difference_in_changes_between_members_as_percent_of_their_mean_size": 24.4}, "B2GP-PLYP-D3(BJ) against ωB97M-V": {"on_each_member's_sign": {"agree": 3, "disagree": 0}, "on_each_pair's_order": {"agree": 3, "disagree": 0}, "mean_difference": 0.0167, "mean_absolute_difference_as_percent_of_the_mean_size": 6.0, "mean_absolute_difference_in_changes_between_members_as_percent_of_their_mean_size": 13.3}, "CCSD(T) against ωB97M-V": {"on_each_member's_sign": {"agree": 3, "disagree": 0}, "on_each_pair's_order": {"agree": 3, "disagree": 0}, "mean_difference": 0.0233, "mean_absolute_difference_as_percent_of_the_mean_size": 6.8, "mean_absolute_difference_in_changes_between_members_as_percent_of_their_mean_size": 15.6}}}]}